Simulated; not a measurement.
{"formula": "MgPd6Sb2", "space_group": "C2/m", "property": "orbital make-up of the electronic states", "method": {"name": "r²SCAN, with Löwdin's projections of the states", "program": "our DFT code", "known_error": "In our tests on 61 crystals, our DFT code and VASP agreed within 0.05 eV on a centre and 1 point on a share nine times in ten, but another choice of orbitals often changes a share by 10 to 60% of itself, and typically moves a centre by 0.1 eV, or by 0.3 for an early metal's d and 0.7 for a metal's p."}, "notes": ["Our DFT code projects the states on free atoms' orbitals, made orthogonal by Löwdin's method, and our own script averages over energy, so counts and shares are approximate.", "A shell's centre is the mean energy of the middle 80% of its filled states, over all its element's atoms, and its marks are the means around their 10% and 90% points. Its count includes its share of the bonds, so a formally empty shell has one too.", "Energies are from the Fermi level, and states are counted down to −12 eV, or −17 for Sb 5s and Sb 5p. A shell may have gaps between its marks, so its centre is a mean and needn't be a level. Weight in a distant band can pull a mark far out, and the centre too.", "Densities of states are of both spins, and are converged to about 5%, except beside narrow peaks and in dips. Those at the Fermi level are averaged over about 0.1 eV, so beside a steep edge they take in its tail.", "The rest of the states lies in shells that aren't named, such as most elements' outer s, or in no orbital, as between the atoms. Most metals' empty p shells aren't projected on, so their neighbours' counts and shares take in part of that weight.", "These states are calculated without spin–orbit coupling, which would split Sb 5p."], "values": {"filled_shells": {"Pd 4d": {"electrons_per_atom": 9.4, "centre_eV": -3.09, "lower_mark_eV": -5.0, "upper_mark_eV": -1.4}, "Sb 5s": {"electrons_per_atom": 1.6, "centre_eV": -10.39, "lower_mark_eV": -11.4, "upper_mark_eV": -3.2}, "Sb 5p": {"electrons_per_atom": 3.4, "centre_eV": -4.52, "lower_mark_eV": -6.4, "upper_mark_eV": -0.9}}, "states_at_the_fermi_level_per_eV_per_atom": 0.39, "mean_states_per_eV_per_atom_in_ranges_from_the_fermi_level": {"−1.5 to 0 eV": 0.58, "−0.3 to 0 eV": 0.38, "0 to 0.3 eV": 0.39, "0 to 1.5 eV": 0.33}, "shares_at_the_fermi_level_percent": {"Pd 4d": 50, "Sb 5p": 25, "Sb 5s": 7, "the rest": 18}, "states_at_the_fermi_level_per_eV_per_atom_of_its_element": {"Pd 4d": 0.29, "Sb 5s": 0.12, "Sb 5p": 0.45}}, "structure": {"cell": {"a": 8.762, "b": 4.243, "c": 8.288, "beta": 106.08}, "sites": [["Mg", "2a", 0, 0, 0], ["Pd", "4i", 0.0025, 0, 0.3211], ["Pd", "4i", 0.3364, 0, 0.4345], ["Pd", "4i", 0.3534, 0, 0.0869], ["Sb", "4i", 0.3135, 0, 0.75]], "relaxed_in": "r²SCAN", "starting_structure": "a calculated one from the Alexandria database"}, "ground_state": {"method": "r²SCAN", "program": "our DFT code", "energy_above_hull_meV_per_atom": 46, "magnetic_order": "none"}, "notes_on_the_results": {"notes": ["Within 1.5 eV of the Fermi level the density of states, per eV and atom and averaged over about 0.1 eV, is highest (0.84) at −1.10 eV. Within 1.5 eV of the Fermi level it is lowest (0.25) at the upper end of that range."]}, "run_times": {"this_property": ["Our DFT code, r²SCAN single point with density of states (9 atoms, 405 k-points, 2,601-point k-mesh for the density of states): 41 s on 16 vCPUs (AMD EPYC)."]}}